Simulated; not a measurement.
{"formula": "Ba3Ca2Si2N6", "space_group": "C2/c", "property": "point defect", "of": {"defect": "Cr on Ca's site"}, "method": {"name": "r²SCAN supercell at one k-point, searched from several starting structures in PBEsol, relaxed in VASP, given its energies by single points in our DFT code, corrected for its size, and set against HSE06's band edges", "program": "VASP 6.6.1 for the supercells' structures, with our DFT code for their energies, our DFT code for the band edges and the permittivity, and pydefect 0.10.1 for the correction", "known_error": "Twenty-nine levels of Ti to Cu, nearly all in tetrahedral semiconductors, were 0.2 eV from measured ones on average, but both in gaps of over 3.5 eV were 0.8 too high; formation energies were 0.5 eV off for Schottky and Frenkel pairs, nearly all in halides, and a like calculation of neutral oxygen vacancies was 0.8 eV off. All those tests but the oxygen vacancies' had VASP's energies for the supercells, and not our DFT code's. The cells weren't relaxed again in our DFT code, which would usually change the energies only slightly. A capture's relaxation and emission peak are more sensitive to that."}, "notes": ["Charges from +4 to −2 were calculated, in a supercell of 78 atoms whose images lie 10.1 Å apart. There, at one mean-value k-point, away from Γ, VASP relaxed 42 defect structures with PBEsol, and then, with r²SCAN, the best at each charge that the defect held. A relaxation stops, often at its first step in the second functional, once it is predicted to gain under 4 meV more in the first or 8 meV in the second, and that gain is counted. One that runs out of steps may have up to 50 meV left. The size correction (after Kumagai and Oba) uses a static permittivity of 16.4 to 19.9 by axis.", "The remaining notes are on the crystal's structure and ground state.", "The gap in r²SCAN is typically 20 to 30% too narrow, by our tests."], "caution": "Some of these results are doubtful; see the notes after them.", "values": {"host_band_gap_eV": 2.63, "stable_charges": [3, 2, 1, 0, -1], "further_charges_may_be_stable": true, "transition_levels": [{"charges": "+3/+2", "above_valence_band_eV": 0.42, "below_conduction_band_eV": 2.22}, {"charges": "+2/+1", "above_valence_band_eV": 1.17, "below_conduction_band_eV": 1.46}, {"charges": "+1/0", "above_valence_band_eV": 1.51, "below_conduction_band_eV": 1.12}, {"charges": "0/-1", "above_valence_band_eV": 2.43, "below_conduction_band_eV": 0.2}], "formation_energy_with_fermi_level_at_valence_band_top_eV": {"+4": -0.43, "+3": -0.7, "+2": -0.29, "+1": 0.89, "0": 2.4, "-1": 4.83, "-2": 8.11}, "formation_energy_with_fermi_level_in_mid_gap_eV": 2.2, "growth_for_these_energies": {"favours_the_defect": "most", "chemical_potentials_from_elements_at_0_K_eV": {"Cr": -0.71, "Ca": -0.53}, "in_equilibrium_with": ["elemental Ba", "solid BaSiN₂ from the Materials Project", "solid Ca₅Si₂N₆ from the Materials Project", "solid Ba₃CrN₃ from the Materials Project"]}, "unpaired_electrons": {"+3": 1, "+2": 2, "+1": 3, "0": 4, "-1": 5}, "capture_of_a_carrier": {"charge_before": 2, "captures": "electron", "zero_phonon_line_eV": 1.46, "relaxation_energy_eV": 0.81, "mean_phonon_energy_meV": 61, "huang_rhys_factor": 13.3, "classical_barrier_to_nonradiative_capture_eV": 0.13, "emission_peak_if_radiative_eV": 0.65, "emission_width_at_300_K_eV": 0.58}}, "structure": {"cell": {"a": 10.06, "b": 6.833, "c": 13.288, "beta": 101.51}, "sites": [["Ba", "4e", 0, 0.0964, 0.25], ["Ba", "8f", 0.0599, 0.2373, 0.9923], ["Ca", "8f", 0.152, 0.4406, 0.7174], ["Si", "8f", 0.221, 0.3511, 0.4205], ["N", "8f", 0.0637, 0.4535, 0.3707], ["N", "8f", 0.1671, 0.1036, 0.6613], ["N", "8f", 0.2126, 0.0908, 0.4461]], "relaxed_in": "r²SCAN", "starting_structure": "a calculated one from the Materials Project"}, "ground_state": {"method": "r²SCAN", "program": "our DFT code", "energy_above_hull_meV_per_atom": 0, "magnetic_order": "none"}, "notes_on_the_results": {"notes": ["Aligned by the mean electrostatic potential, HSE06's valence-band top lies 0.53 eV below r²SCAN's, and its conduction-band bottom 0.14 eV above r²SCAN's, whose gap is 1.97 eV with the supercell's settings. Unless it is said below, a deep level stays put while those edges move, so its depth changes by that edge's shift.", "The formation energies and levels are from single points in our DFT code with r²SCAN, at the same k-point, on the structures that VASP relaxed: the perfect cell's and the defect's at charges of +4, +3, +2, +1, 0, −1 and −2. The elements' energies are our DFT code's too, as the chemical potentials are. The structures, the spins, the orbitals that decide which states count and the relaxation that follows a capture are VASP's. So are r²SCAN's own gap and band edges above.", "At a charge of +3, with one unpaired electron and 81% of the atoms' spin on one Cr, it has 4 N at 1.80 to 1.90 Å, where Ca had 5 N at 2.36 to 2.79 Å (of which 1 N is now 3.50 Å away), and lies 0.5 Å off the site, and 2 N atoms have moved 1.0 Å towards the defect's site. At a charge of +2, with two unpaired electrons and 90% of the atoms' spin on one Cr, it has 4 N at 1.88 to 1.99 Å, where Ca had 5 N at 2.36 to 2.79 Å (of which 1 N is now 3.43 Å away), and lies 0.4 Å off the site, and 2 N atoms have moved 0.8 Å towards the defect's site. At a charge of +1, with three unpaired electrons and 92% of the atoms' spin on one Cr, it has 4 N at 2.00 to 2.13 Å, where Ca had 5 N at 2.36 to 2.79 Å (of which 1 N is now 3.56 Å away), and lies 0.5 Å off the site. At a charge of 0, with four unpaired electrons and 95% of the atoms' spin on one Cr, it has 4 N at 2.10 to 2.26 Å, where Ca had 5 N at 2.36 to 2.79 Å (of which 1 N is now 3.59 Å away), and lies 0.5 Å off the site. At a charge of −1, with five unpaired electrons and 92% of the atoms' spin on one Cr, it has 4 N at 2.15 to 2.51 Å, where Ca had 5 N at 2.36 to 2.79 Å (of which 1 N is now 3.62 Å away), and lies 0.6 Å off the site.", "At a charge of +2 the defect can capture an electron from the conduction-band bottom, which frees 1.46 eV. The atoms then move, by 3.5 amu^½ Å in mass-weighted distance, and give 0.81 eV to phonons, so the emission peaks at 0.65 eV. Of that relaxation, 0.22 eV is the correction for the cell's size, mostly for the ions' polarisation beyond it. The motion and its forces are only those within the cell. By the forces that set off that motion, the phonons' mean energy is 61 meV, and so the Huang–Rhys factor is 13. That makes the band 0.53 eV wide at half its height in the cold, and 0.58 eV at 300 K. The two states' parabolas cross 0.13 eV up, which is the classical barrier to capture without light. Any error in HSE06's gap passes into these energies. Stiff modes rule the phonons' mean energy, so the Huang–Rhys factor is a lower bound. This isn't the light of a transition within Cr's own d or f shells, which wasn't calculated. In our tests in GaN, this method's emission peaks were 0.15 to 0.9 eV too low.", "At a charge of +4 at least one starting structure didn't settle, or rearranged the whole cell, and is left out. Where Cr has a partly filled d or f shell, its levels are less sure, since r²SCAN misplaces such a shell. At a charge of +4 a state with two unpaired electrons lay lowest in PBEsol, but had some of its charge in a band. So the one that was kept, with no unpaired electrons, may be an excited state, and that charge more stable than it seems.", "N₂ is taken as no richer than at 1000 K and 1 bar, and all else is at 0 K. With the Fermi level less than 0.23 eV above the valence-band top its energy is below zero, so it would form until it had pushed the Fermi level back.", "At a charge of +4 and −2, where it isn't stable, the last carriers may be the band's own, which only so small a cell holds near the defect. The size correction reaches 1.7 eV, so the energy at a charge of +4 is less sure. The level (+3/+2) lies inside r²SCAN's own valence band, and would leave the gap if it moved with that edge to HSE06's. Only the nearest neighbours are listed, so longer bonds may be left out. HSE06 often makes so wide a gap too narrow, by a few tenths of an eV or, in the widest, by over 2 eV, so levels may lie further from one edge or both than is given, and one just inside the true gap may be missed. The edges' error also passes into the formation energies of charged states, and of those with a shallow or localised carrier."]}, "run_times": {"this_property": ["Our DFT code, r²SCAN single point (26 atoms, 24 k-points): 15 s on 4 vCPUs (AMD EPYC).", "Our DFT code, HSE06 single point with band energies (26 atoms, 30 k-points, bands at 2 k-points): 3.7 min on 16 vCPUs (AMD EPYC).", "Our DFT code, r²SCAN single point with band energies (26 atoms, 42 k-points, bands at 4 k-points): 9 s on 16 vCPUs (AMD EPYC).", "Our DFT code, r²SCAN DFPT Γ-point phonons, permittivity and Born charges with their ground state (26 atoms, 36 k-points, further k-points of its own for the field's response): 2.3 min on 16 vCPUs (AMD EPYC).", "pydefect, finite-size charge corrections, 43 runs: 2 to 3 s each on 4 vCPUs, summing to 93 s.", "Our DFT code, r²SCAN single point, 8 runs (78 atoms, 1 k-point): from 22 s (charged cell) to 2.0 min (spin-polarised, charged cell) on 4 vCPUs (Intel Xeon), summing to 9.5 min.", "Its runs, timed or not, include those on the perfect crystal, and any on an element, but not those behind its hull of competing phases."]}}